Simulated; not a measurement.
{"formula": "Y4SbSe3", "space_group": "Cmmm", "property": "Mössbauer parameters", "of": {"nucleus": "121Sb"}, "method": {"name": "r²SCAN+rVV10", "program": "dft", "known_error": "In our tests its isomer shifts missed 16 measured ones by 0.5 mm/s on average, and its quadrupole couplings missed 83 measured ones of various elements, three of them Sb's, by 10% in the median."}, "notes": ["The parameters are for atoms at rest. Velocities are for the γ ray of 37.13 keV. The coupling is eQVzz, for the ground level's tabulated quadrupole moment Q of −543 mb (Stone, IAEA, INDC(NDS)-0833, 2021).", "The isomer shift is against InSb, from the density at the nucleus by a straight line that is fitted to the measured shifts of 16 sites. In our tests that line put InSb itself at +0.47 mm/s, and not at zero. How well it ranks similar crystals hasn't been tested.", "Spin–orbit coupling is left out, which can move the gradients at and beside Sb. In our tests it moved some heavy elements' by next to nothing, and Bi's in Bi₂Se₃ by over half.", "Where the asymmetry is near 1, the signs and Vzz's axis say little."], "caution": "Some of these results are doubtful; see the notes after them.", "values": {"sites": {"Sb": {"isomer_shift_mm_per_s": 1.78, "quadrupole_coupling_mm_per_s": -0.35, "Vzz_1e21_V_per_m2": 0.8, "asymmetry": 0.86, "Vzz_axis": "along a"}}}, "structure": {"cell": {"a": 8.295, "b": 11.709, "c": 4.135}, "sites": [["Y", "4g", 0.2376, 0, 0], ["Y", "4j", 0, 0.2436, 0.5], ["Sb", "2c", 0.5, 0, 0.5], ["Se", "2d", 0, 0, 0.5], ["Se", "4e", 0.25, 0.25, 0]], "relaxed_in": "r²SCAN+rVV10", "starting_structure": "a calculated one from the Alexandria database"}, "ground_state": {"method": "r²SCAN+rVV10", "program": "dft", "energy_above_hull_meV_per_atom": 8, "magnetic_order": "none"}, "notes_on_the_results": {"notes": ["At Sb, a coarser mesh of k-points changes the quadrupole coupling by 0.05 mm/s.", "By Löwdin's projections, Sb's valence shell holds 1.48 s and 4.02 p electrons, of which the p orbital along the axis of Vzz holds 1.34 electrons, and the two across it 1.34 each on average. These counts move charge from anions to cations, so they compare only between sites with like neighbours, and to about 0.03 electron. In our tests an imbalance of under 0.2 electron followed the gradient poorly. In a few test crystals an s electron was worth about −19 mm/s of shift, and a p electron +1.", "The remaining notes are on the crystal's structure and ground state.", "An estimate puts this formula's other structure higher. It rests on a stored DFT result in the DFT code's r²SCAN, shifted by a fit to the scale of the DFT code's r²SCAN+rVV10. Only the shift depends on a structure that a learned potential relaxed."]}, "run_times": {"this_property": ["r²SCAN+rVV10 single point with electric field gradients, 2 runs (8 atoms): 16 s (960 k-points) and 24 s (2,000 k-points) on 16 vCPUs (AMD EPYC).", "r²SCAN+rVV10 single point (8 atoms, 432 k-points): 33 s on 4 vCPUs (AMD EPYC).", "Together these used 13 vCPU-minutes."]}}